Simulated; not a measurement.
{"formula": "AgZn4Al2", "space_group": "R-3m", "property": "relaxed structure and formation energy", "method": {"name": "r²SCAN", "program": "dft", "known_error": "On alloys and other crystals with few anions or none in our tests, it missed measured formation enthalpies by 0.05 eV per atom and volumes by 1.5% on average. Its competing phases and elements may have used any of our builds. Put on one zero, their energies agreed within 0.13 meV per atom in nine of ten, but about one magnetic run in fifty ended in another state."}, "notes": ["A learned potential took the relaxation's first steps, and DFT finished it. No distortion of lower symmetry was looked for, except any that an order of spins or orbitals brings, so the crystal may be unstable against one.", "The hull is built from a list of measured and predicted phases of these elements, in the same method. Most of those were relaxed by a learned potential and then loosely by DFT, which in a few left the potential's cell as it was.", "In our tests the cohesive energies of 22 transition metals missed by 0.4 eV per atom on average, and a compound carries its elements' errors in proportion.", "The states at the Fermi level are averaged over about 0.1 eV.", "A label such as Zn1 counts that element's sites, in the structure's order.", "The formation energy is relative to fcc Ag, hcp Zn and fcc Al.", "Our list of phases has no other structure of this formula, so none was compared."], "values": {"formation_energy_eV_per_atom": 0.096, "energy_above_hull_meV_per_atom": 121, "cohesive_energy_eV_per_atom": 2.18, "band_gap_eV": 0.0, "states_at_fermi_level_per_eV_per_atom": 0.3, "unenhanced_sommerfeld_coefficient_mJ_per_K2_per_mol_of_atoms": 0.7, "density_g_per_cm3": 6.3, "volume_Å3_per_atom": 15.94, "magnetic_order": "none", "dimensions_of_bonding": 3, "is_polar": false, "nearest_neighbours_Å": {"Zn–Al": 2.63, "Zn–Zn": 2.7, "Ag–Zn": 2.78}, "neighbours": {"Ag": "6 Zn at 2.78 Å and 6 Ag at 2.80 Å [cuboctahedron]", "Zn1": "9 Zn (3 at 2.70 and 6 at 2.80 Å) and 3 Al at 2.78 Å [anticuboctahedron]", "Zn2": "1 Al at 2.63 Å, 3 Ag at 2.78 Å and 6 Zn at 2.80 Å", "Al": "4 Zn (1 at 2.63 and 3 at 2.78 Å) and 6 Al at 2.80 Å"}, "lowest_mixture_of_other_formulas": [{"formula": "AgZn5", "space_group": "P-62m", "share_of_atoms": 0.571, "formation_energy_eV_per_atom": -0.032, "structure_is_from": "OQMD"}, {"formula": "Al", "share_of_atoms": 0.286}, {"formula": "AgZn2", "space_group": "Fd-3m", "share_of_atoms": 0.143, "formation_energy_eV_per_atom": -0.048, "structure_is_by_analogy": true}], "energy_above_that_mixture_meV_per_atom": 121}, "structure": {"cell": {"a": 2.795, "c": 49.478}, "sites": [["Ag", "3a", 0, 0, 0], ["Zn", "6c", 0, 0, 0.1447], ["Zn", "6c", 0, 0, 0.2876], ["Al", "6c", 0, 0, 0.2344]], "relaxed_in": "r²SCAN", "before_relaxation": {"source": "a calculated one from the Alexandria database", "space_group": "R-3m", "cell": {"a": 2.883, "c": 48.547}, "sites": [["Ag", "3a", 0, 0, 0], ["Zn", "6c", 0, 0, 0.1445], ["Zn", "6c", 0, 0, 0.287], ["Al", "6c", 0, 0, 0.2341]]}}, "notes_on_the_results": {"notes": ["No lower state came from starting with parallel spins."]}, "run_times": {"relaxation_and_ground_state": ["The learned potential PET-MAD, first guess at the structure, which DFT may not use (7 atoms): 13 s on 4 vCPUs (AMD EPYC).", "r²SCAN single point, 5 runs (7 atoms): from 11 s (100 k-points, spin-polarised) to 25 s (361 k-points, spin-polarised, light settings) on 4 vCPUs (Intel Xeon), summing to 80 s.", "r²SCAN relaxation (7 atoms, 338 k-points, 6 steps): 15 s on 4 vCPUs (Intel Xeon).", "r²SCAN relaxation (7 atoms, 784 k-points, 9 steps): 15 s on 16 vCPUs (Intel Xeon).", "r²SCAN single point with band energies (7 atoms, 392 k-points, bands at 228 k-points): 34 s on 4 vCPUs (Intel Xeon).", "Together these used 13 vCPU-minutes."]}}